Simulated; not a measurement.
{"formula": "MnFe3", "space_group": "P6_3/mmc", "property": "magnetic moments under pressure", "method": {"name": "r²SCAN, from cells of slightly less and more volume with the shape and atoms relaxed, at 0 K", "program": "dft", "known_error": "In our tests of r²SCAN on three strongly magnetic metals, the net moment's fall with pressure was within 12% of the measured one in two of them, but three times too small in YFe₂, and in 29 crystals whose d ln m/d ln V was 1 or more, another meta-GGA found no magnetic order in half, and typically differed by a factor of two in the rest."}, "notes": ["The remaining notes are on the crystal's structure and ground state.", "r²SCAN puts the magnetic metals Cr, Fe and Co too low in energy beside many of their compounds, so one that has been made can seem unstable, most of all where that element is among its competing phases.", "r²SCAN can give a metal moments that are too large, or that the real one lacks, and can choose the wrong order."], "caution": "The crystal's structure or ground state is in some doubt; see the notes after the results.", "structure": {"cell": {"a": 5.142, "c": 8.363}, "sites": [["Mn", "2a", 0, 0, 0], ["Mn", "2c", "1/3", "2/3", 0.25], ["Fe", "6g", 0.5, 0, 0], ["Fe", "6h", 0.8242, 0.6484, 0.25]], "relaxed_in": "r²SCAN", "starting_structure": "a calculated one from the Alexandria database"}, "values": {"log_moment_slope_with_log_volume": 0.8, "hydrostatic_bulk_modulus_GPa": 140}, "ground_state": {"method": "r²SCAN", "program": "dft", "energy_above_hull_meV_per_atom": 127, "magnetic_order": "ferrimagnetic"}, "notes_on_the_results": {"notes": ["With 2% less and more volume (steps of 0.02 in ln V), and the shape and atoms relaxed, in the same magnetic order, the pressure changes by +2.93 and −2.68 GPa, which is a bulk modulus of 140 GPa. Each 1% of volume changes a by 0.34% and c by 0.31%.", "The integral of the spin density's size, which is 2.86 μB per atom, changes by −1.63% when squeezed and by +1.58% when stretched, so d ln m/d ln V is 0.80. The net moment changes by −0.021 and +0.020 μB per formula unit.", "The remaining notes are on the crystal's structure and ground state.", "Another structure of this formula, one from the Materials Project in space group P4/mmm, lies 48 meV per atom below the crystal."]}, "run_times": {"this_property": ["r²SCAN relaxation in a fixed cell, 5 runs (16 atoms, 600 k-points, spin-polarised): from 26 s (2 steps) to 38 s (3 steps) on 16 vCPUs, summing to 2.5 min."]}}